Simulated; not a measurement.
{"formula": "Sr4PdTi3O12", "space_group": "P-1", "property": "spin–orbit splittings at the band edges", "method": {"name": "r²SCAN with spin–orbit coupling", "program": "dft", "known_error": "In our tests on 11 semiconductors with no atom heavier than tellurium, r²SCAN's split-off energies were typically 5% under the measured ones (in Carrier and Wei, arXiv:cond-mat/0403409), while its gaps are usually too narrow, and its spin splittings have had only one test against measurement (Sakano et al., arXiv:1205.3005)."}, "notes": ["The bands, and so the gap, were made self-consistent with spin–orbit coupling, with no atom moved.", "The crystal has an inversion, which with time reversal keeps every level twofold, so no band's spins are split.", "Coordinates of k are in the reciprocal axes of the conventional cell.", "The remaining notes are on the crystal's structure and ground state.", "In our tests on compounds of Rh, Ir, Pd, Pt or Au with oxygen or a halogen, the gap in r²SCAN was typically 30 to 50% narrower than HSE06's, which may itself be too wide."], "values": {"r²SCAN_gap_without_the_coupling_eV": 1.16, "r²SCAN_gap_with_the_coupling_eV": 1.16, "valence_top_at": "near k = (0.4, 0.48, −0.04)", "conduction_bottom_at": "Γ", "valence_spin_splitting_meV": 0, "valence_spin_splitting_coefficient_α_eV_Å": 0, "conduction_spin_splitting_meV": 0, "conduction_spin_splitting_coefficient_α_eV_Å": 0}, "structure": {"cell": {"a": 5.515, "b": 5.515, "c": 7.85, "alpha": 90, "beta": 90.06, "gamma": 90}, "sites": [["Sr", "2i", 0.0004, 0.4999, 0.7481], ["Sr", "2i", 0.4995, 0.9997, 0.2519], ["Pd", "1a", 0, 0, 0], ["Ti", "1b", 0, 0, 0.5], ["Ti", "1e", 0.5, 0.5, 0], ["Ti", "1h", 0.5, 0.5, 0.5], ["O", "2i", -0.0001, 0.9955, 0.2528], ["O", "2i", 0.2205, 0.2853, 0.002], ["O", "2i", 0.2339, 0.7337, 0.5018], ["O", "2i", 0.2663, 0.2339, 0.4982], ["O", "2i", 0.2853, 0.7795, 0.9979], ["O", "2i", 0.5, 0.4963, 0.7497]], "relaxed_in": "r²SCAN", "starting_structure": "a guess, made by putting other elements into another crystal's structure, and relaxing or resizing it with learned potentials"}, "ground_state": {"method": "r²SCAN", "program": "dft", "energy_above_hull_meV_per_atom": 0, "magnetic_order": "none"}, "notes_on_the_results": {"notes": ["Without the coupling, neither edge is a threefold level that lies clear of the other bands, so no split-off energy is given.", "The remaining notes are on the crystal's structure and ground state.", "The crystal's structure is within 0.1 Å of space group P4/m."]}, "run_times": {"this_property": ["r²SCAN+SOC single point with band energies (20 atoms, 36 k-points, with a search for the band edges over many further k-points): 19 s on 16 vCPUs (AMD EPYC)."]}}